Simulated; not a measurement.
{"formula": "Rb2AgCrSe4", "space_group": "Fddd", "property": "plasma frequency and Fermi velocity", "method": {"name": "r²SCAN+rVV10", "program": "The DFT code and BoltzTraP2 26.3.1", "known_error": "In our tests on 28 metals, its plasma frequencies missed the measured ones by 13% in the median and were mostly too high, most of all in the magnets Fe and FeSn, at 1.7 and 2.6 times the measured."}, "notes": ["BoltzTraP2 interpolated the bands from 237 irreducible k-points. The sums over the Fermi surface are at 300 K, without spin–orbit coupling. The plasma frequency is Drude's, unscreened. All electrons are taken to have one mean free path λ, which isn't calculated. Correlations that make electrons heavier are left out.", "These are the figures of the magnetic order that is given, and can change much with that order.", "The remaining notes are on the crystal's structure and ground state.", "Without a U, r²SCAN+rVV10 can turn an insulating sulfide or selenide with moments into a metal, as r²SCAN did GaV₄S₈ in our tests, though most such metals had no gap in HSE06 either.", "r²SCAN+rVV10 can give a metal moments that are too large, or that the real one lacks, and can choose the wrong order."], "caution": "The crystal's structure or ground state is in some doubt; see the notes after the results.", "structure": {"origin_choice": 2, "cell": {"a": 6.088, "b": 13.247, "c": 23.617}, "sites": [["Rb", "16g", 0.125, 0.125, 0.4437], ["Ag", "8a", 0.125, 0.125, 0.125], ["Cr", "8b", 0.125, 0.125, 0.625], ["Se", "32h", 0.0839, 0.2737, 0.932]], "relaxed_in": "r²SCAN+rVV10", "starting_structure": "a calculated one, made by putting other elements into a structure from the Materials Project or the Crystallography Open Database and relaxing it with the learned potential PET-OMat"}, "values": {"plasma_frequency_eV": 1.0, "rms_fermi_velocity_1e5_m_per_s": 1.58, "resistivity_times_mean_free_path_1e-16_ohm_m2": 82.1, "lowest_plasma_frequency_eV": 0.28, "highest_plasma_frequency_eV": 1.44, "resistivity_times_mean_free_path_along_best_axis_1e-16_ohm_m2": 39.9, "resistivity_times_mean_free_path_along_worst_axis_1e-16_ohm_m2": 848, "spin_polarisation_of_current_percent": 100}, "ground_state": {"method": "r²SCAN+rVV10", "program": "dft", "energy_above_hull_meV_per_atom": 96, "magnetic_order": "ferromagnetic", "kind_of_order_is_decided_in_this_method": false}, "notes_on_the_results": {"notes": ["The plasma frequency is 1.44 eV along a, 0.92 along b and 0.28 along c, with a root mean square of 1.00.", "The resistivity times λ is 39.9 × 10⁻¹⁶ Ω m² along a, 96.9 along b and 848 along c, with a harmonic mean of 82.1.", "The mean plasma frequency is 1.00 eV for the majority spin and 0.00 eV for the minority spin, which add in squares. In these sums the two spins have 0.46 and 0.00 states per eV and atom. With one relaxation time, the current's spin polarisation is 100%, in favour of the majority spin.", "The remaining notes are on the crystal's structure and ground state.", "The magnetic order is undecided, since the lowest states are too close to rank with confidence."]}, "run_times": {"this_property": ["r²SCAN+rVV10 single point with band energies, 5 runs (16 atoms, 240 k-points, spin-polarised): from 25 s (bands at 42 k-points) to 3.0 min (bands at 320 k-points) on 16 vCPUs, summing to 9.3 min.", "BoltzTraP2, band interpolation and Boltzmann transport, 3 runs (16 atoms, 11 bands): from 2 s (42 irreducible k-points) to 2 s (237 irreducible k-points) on 4 vCPUs (Intel Xeon), summing to 6 s.", "Together these used 2.5 vCPU-hours."]}}